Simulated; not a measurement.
{"formula": "RbYMnWO6", "space_group": "P2_1", "property": "electric field gradients and quadrupole couplings", "method": {"name": "r²SCAN+U (U = 1.7 eV on Mn and 3 eV on W)", "program": "dft", "known_error": "In our tests on 74 crystals, none a known magnet or with a U, 83 quadrupole couplings lay typically 10% from the measured ones, but small ones can be far off, and in four salts with nearly degenerate d orbitals Fe's Mössbauer splittings were mostly 1.6 to 3 times too large."}, "notes": ["The gradients are for atoms at rest. Vzz is the tensor's principal value of largest size. A coupling is the size of eQVzz/h, for the isotope's tabulated quadrupole moment Q (Stone, IAEA, INDC(NDS)-0833, 2021). A site's number counts its element's sites in the structure's order.", "Spin–orbit coupling is left out, which can move the gradients at and beside W. In our tests it moved some heavy elements' by next to nothing, and Bi's in Bi₂Se₃ by over half.", "We haven't compared a gradient at W with measurement, so the known error doesn't cover it.", "The gradients are those of the magnetic state, whose order, uneven filling of the orbitals or slight distortion can give a site a gradient or an asymmetry that the structure's symmetry forbids. Where it makes a site's atoms differ, the largest is given. An NQR line leaves out the hyperfine field of that order, which would split it.", "The remaining notes are on the crystal's structure and ground state.", "In our tests on oxides of divalent Mn or Ni, the gap in r²SCAN with a U was mostly too narrow, by up to 1.8 eV.", "r²SCAN+U can choose the wrong magnetic order, or give one to a crystal that really has none."], "caution": "Some of these results are doubtful; see the notes after them.", "structure": {"cell": {"a": 5.36, "b": 5.536, "c": 9.556, "beta": 92.99}, "sites": [["Rb", "2a", 0.2349, 0, 0.0126], ["Y", "2a", 0.2684, 0.0528, 0.5003], ["Mn", "2a", 0.2558, 0.5038, 0.6984], ["W", "2a", 0.2196, 0.4932, 0.2756], ["O", "2a", 0.0617, 0.1897, 0.2615], ["O", "2a", 0.0735, 0.169, 0.7348], ["O", "2a", 0.1333, 0.448, 0.4916], ["O", "2a", 0.2952, 0.5115, 0.0957], ["O", "2a", 0.4271, 0.7626, 0.3485], ["O", "2a", 0.4836, 0.7916, 0.651]], "relaxed_in": "r²SCAN+U (U = 1.7 eV on Mn and 3 eV on W)", "starting_structure": "a calculated one from the Materials Project"}, "values": {"sites": {"Rb": {"Vzz_1e21_V_per_m2": -4.0, "asymmetry": 0.68, "isotope": "87Rb", "quadrupole_coupling_size_MHz": 12.9, "highest_NQR_line_MHz": 6.93}, "Y": {"Vzz_1e21_V_per_m2": 5.45, "asymmetry": 0.9}, "Mn": {"Vzz_1e21_V_per_m2": 6.07, "asymmetry": 0.21, "Vzz_axis": "at 85° to its shortest bond (to O)", "isotope": "55Mn", "quadrupole_coupling_size_MHz": 48.4, "highest_NQR_line_MHz": 14.4}, "W": {"Vzz_1e21_V_per_m2": -6.84, "asymmetry": 0.72}, "O1": {"Vzz_1e21_V_per_m2": 3.82, "asymmetry": 0.42, "isotope": "17O", "quadrupole_coupling_size_MHz": 2.37, "highest_NQR_line_MHz": 0.688}, "O2": {"Vzz_1e21_V_per_m2": 2.52, "asymmetry": 0.12, "isotope": "17O", "quadrupole_coupling_size_MHz": 1.56, "highest_NQR_line_MHz": 0.466}, "O3": {"Vzz_1e21_V_per_m2": 3.12, "asymmetry": 0.34, "isotope": "17O", "quadrupole_coupling_size_MHz": 1.93, "highest_NQR_line_MHz": 0.567}, "O4": {"Vzz_1e21_V_per_m2": -0.99, "asymmetry": 0.61, "isotope": "17O", "quadrupole_coupling_size_MHz": 0.615, "highest_NQR_line_MHz": 0.173}, "O5": {"Vzz_1e21_V_per_m2": 3.73, "asymmetry": 0.08, "isotope": "17O", "quadrupole_coupling_size_MHz": 2.31, "highest_NQR_line_MHz": 0.693}, "O6": {"Vzz_1e21_V_per_m2": 4.34, "asymmetry": 0.26, "isotope": "17O", "quadrupole_coupling_size_MHz": 2.68, "highest_NQR_line_MHz": 0.795}}}, "ground_state": {"method": "r²SCAN+U", "program": "dft", "energy_above_hull_meV_per_atom": 27, "magnetic_order": "antiferromagnetic"}, "notes_on_the_results": {"notes": ["By Löwdin's projections, Mn's d orbitals hold 5.23 electrons, and dxy + dx²−y² − (dxz + dyz)/2 − dz² is +0.03, with z along the axis of Vzz. These counts move charge from anions to cations, so they compare only between sites with like neighbours, and to about 0.03 electron. A positive imbalance makes Vzz more positive, but uneven p orbitals, which aren't counted, often outweigh it.", "Where the asymmetry is near 1, Vzz's sign and axis say little."]}, "run_times": {"this_property": ["r²SCAN+U single point with electric field gradients (40 atoms, 72 k-points, spin-polarised): 90 s on 16 vCPUs (Intel Xeon).", "r²SCAN+U single point (40 atoms, 72 k-points, spin-polarised): 2.3 min on 16 vCPUs (Intel Xeon).", "Together these used 61 vCPU-minutes."]}}